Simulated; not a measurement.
{"formula": "YCuZn", "space_group": "C2/m", "property": "Bader charges", "method": {"name": "r²SCAN, with Bader's analysis of the density", "program": "our DFT code", "known_error": "In our tests on over 100 crystals, our DFT code's and VASP's mean charges of an element differed by 0.01 e in the median, and by about 0.3 e at most, in perchlorates, where our DFT code's match a calculation with all the electrons."}, "notes": ["A Bader charge is not an oxidation state: in a salt it's usually smaller, and in an alloy it also counts how the atoms share the space.", "Our own script averages the atoms' charges, and gives any maximum of the density on a bond between two like atoms of a non-metal or metalloid to those atoms.", "Electrons between the atoms, as in an electride, count as an atom's unless the density has a maximum there."], "structure": {"cell": {"a": 9.69, "b": 4.35, "c": 6.935, "beta": 130.47}, "sites": [["Y", "4i", 0.0487, 0, 0.2981], ["Cu", "4i", 0.3417, 0, 0.2914], ["Zn", "4i", 0.3289, 0, 0.8911]], "relaxed_in": "r²SCAN", "starting_structure": "a calculated one from the Alexandria database"}, "values": {"mean_charges_e": {"Y": 1.62, "Cu": -0.94, "Zn": -0.68}, "mean_basin_volumes_Å3": {"Y": 16.2, "Cu": 19.7, "Zn": 19.7}}, "ground_state": {"method": "r²SCAN", "program": "our DFT code", "energy_above_hull_meV_per_atom": 6, "magnetic_order": "none"}, "run_times": {"this_property": ["Our DFT code, r²SCAN single point with Bader charges (6 atoms, 864 k-points): 45 s on 4 vCPUs (AMD EPYC)."]}}